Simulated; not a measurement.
{"formula": "MgPd2Zn2", "space_group": "P4/mbm", "property": "plasma frequency and Fermi velocity", "method": {"name": "r²SCAN", "program": "The DFT code and BoltzTraP2 26.3.1", "known_error": "In our tests on 28 metals, its plasma frequencies missed the measured ones by 13% in the median and were mostly too high, most of all in the magnets Fe and FeSn, at 1.7 and 2.6 times the measured."}, "notes": ["BoltzTraP2 interpolated the bands from 150 irreducible k-points. The sums over the Fermi surface are at 300 K, without spin–orbit coupling. The plasma frequency is Drude's, unscreened. All electrons are taken to have one mean free path λ, which isn't calculated. Correlations that make electrons heavier are left out."], "values": {"plasma_frequency_eV": 6.49, "rms_fermi_velocity_1e5_m_per_s": 8.84, "resistivity_times_mean_free_path_1e-16_ohm_m2": 11.4, "lowest_plasma_frequency_eV": 6.0, "highest_plasma_frequency_eV": 6.72, "resistivity_times_mean_free_path_along_best_axis_1e-16_ohm_m2": 11.0, "resistivity_times_mean_free_path_along_worst_axis_1e-16_ohm_m2": 11.7}, "structure": {"cell": {"a": 7.278, "c": 2.918}, "sites": [["Mg", "2a", 0, 0, 0], ["Pd", "4g", 0.1483, 0.6483, 0], ["Zn", "4h", 0.3515, 0.8515, 0.5]], "relaxed_in": "r²SCAN", "starting_structure": "a calculated one from the Alexandria database"}, "ground_state": {"method": "r²SCAN", "program": "dft", "energy_above_hull_meV_per_atom": 85, "magnetic_order": "none"}, "notes_on_the_results": {"notes": ["The plasma frequency is 6.72 eV in the ab plane and 6.00 along c, with a root mean square of 6.49. On their own k-mesh, these sums have 0.32 states per eV and atom at the Fermi level.", "The resistivity times λ is 11.7 × 10⁻¹⁶ Ω m² in the ab plane and 11.0 along c, with a harmonic mean of 11.4."]}, "run_times": {"this_property": ["r²SCAN single point with band energies (10 atoms, 288 k-points, bands at 66 k-points): 23 s on 4 vCPUs (Intel Xeon).", "r²SCAN single point with band energies, 2 runs (10 atoms, 288 k-points): 16 s (bands at 150 k-points) and 38 s (bands at 320 k-points) on 16 vCPUs (Intel Xeon).", "BoltzTraP2, band interpolation and Boltzmann transport, 2 runs (10 atoms, 8 bands): 13 s (66 irreducible k-points) and 13 s (150 irreducible k-points) on 4 vCPUs (AMD EPYC).", "Together these used 18 vCPU-minutes."]}}